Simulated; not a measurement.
{"material": "amorphous In₄₅Ga₂₈Ge₂₇ oxide", "family": "amorphous oxide semiconductors", "design": {"base": "In", "second": "Ge", "second_percent": 27, "third": "Ga", "third_percent": 28, "fourth": null, "fourth_percent": 0}, "nominal_atomic_percent": {"Ga": 10.63, "Ge": 10.25, "In": 17.08, "O": 62.05}, "method": "One cell of this glass, which learned potentials quenched from the melt and DFT then relaxed. One cell's values scatter about the glass's. Springs kept the hot anions from pairing. So fast a quench leaves more disorder than a real glass has, and the composition may really crystallise or unmix. VASP then calculated the cells in r²SCAN+rVV10 at one k-point, without spin. A cell counts as relaxed if no force is over 0.15 eV/Å. A learned potential proposes how the ions follow a strain or a field, and directions in which it slides are pinned. That can leave one cell's modulus a fifth too high. The moduli are Voigt's averages, an upper bound. Neighbours are counted within 1.32 times the cation's usual distance to its three nearest anions, and their means are over the cations. The mean bond length averages each kind of bond's median. The formation energy is from the elements' crystals and molecules, whose runs had their own cutoff and k-meshes, with no correction. The electrons' responses are plain r²SCAN's. The spectrum is of independent electrons on a finer mesh, with the empty bands raised by HSE06's shift. Tauc's line is fitted where α is 30,000 to 200,000 per cm, and no gap is given where it ends well below the cells' lowest transitions. The index is at 633 nm, from ε∞ in a finite field, with that spectrum's dispersion.", "check_against_measurements": {"summary": "Against measurements on dense films and bulk glasses of oxides and oxynitrides, this method's mean error, and its root-mean-square error in a change, were: density 1% low and 5% (45 cases); Young's modulus 18% low and 21% (29 cases); index 1% high and 3% (34 cases); dielectric constant κ 3% low and 37% (76 cases); Tauc gap 13% low and 23% (31 cases, and 1 with no value). Over amorphous materials of all sorts, they were 1% high and 2% for 50 bond lengths, and 1% high and 13% for 53 coordination numbers. No formation energy or thermal conductivity was compared.", "properties": {"density": {"bar": "met", "least_change_taken_as_resolved": "12%"}, "Young's modulus": {"bar": "missed, with an error in a change of 21% (23% among films), against a bar of 11% and 64% for predicting no change", "least_change_taken_as_resolved": "26%"}, "refractive index": {"bar": "missed, with an error in a change of 4.1% among films, against a bar of 3.5% and 19% for predicting no change", "least_change_taken_as_resolved": "7%"}, "dielectric constant κ": {"bar": "missed, with an error in a change of 37% (45% among films), against a bar of 15% and 90% for predicting no change", "least_change_taken_as_resolved": "57%"}, "mean bond length": {"bar": "missed, with an error in a change of 2.7% among films, against a bar of 2% and 22% for predicting no change", "least_change_taken_as_resolved": "4%"}, "mean coordination number": {"bar": "missed, with an error in a change of 13% (15% among films), against a bar of 10% and 69% for predicting no change", "least_change_taken_as_resolved": "17%"}}}, "atoms_in_the_cell": {"Ga": 11, "Ge": 10, "In": 17, "O": 62}, "density_g_per_cm3": 5.603, "youngs_modulus_gpa": 88.939, "mean_coordination": 5.158, "mean_bond_length_angstrom": 2.0, "formation_energy_ev_per_atom": -1.833, "static_dielectric_constant": 11.845, "refractive_index": 1.925, "bulk_modulus_gpa": 81.718, "shear_modulus_gpa": 33.725, "electronic_dielectric_constant": 3.569, "hse06_gap_between_levels_at_gamma_ev": 3.091, "failures": [], "structure_from_the_learned_potential": {"cubic_cell_side_angstrom": 10.994, "positions_angstrom": {"Ga": [[1.74, 2.756, 10.059], [10.557, 1.268, 0.108], [4.212, 9.723, 5.023], [10.323, 7.309, 7.537], [10.457, 1.568, 5.271], [0.959, 6.361, 1.402], [2.591, 8.796, 2.485], [6.8, 3.849, 8.9], [2.247, 8.508, 8.351], [4.545, 1.325, 4.352], [8.55, 8.399, 4.67]], "Ge": [[5.827, 7.242, 4.749], [3.223, 0.629, 7.593], [6.921, 6.783, 7.749], [4.549, 1.624, 9.947], [7.574, 2.219, 0.694], [2.17, 10.931, 10.89], [8.922, 10.004, 7.082], [1.234, 4.126, 3.486], [6.411, 5.276, 0.684], [8.959, 0.301, 2.879]], "In": [[8.746, 8.021, 1.79], [1.284, 0.897, 2.807], [4.551, 3.512, 6.849], [2.944, 6.52, 5.517], [10.585, 8.815, 10.277], [7.146, 2.759, 3.937], [4.522, 8.296, 10.506], [5.566, 10.884, 1.665], [9.452, 1.756, 8.321], [3.389, 5.481, 9.516], [7.439, 9.705, 9.643], [9.019, 5.12, 2.863], [3.807, 6.13, 2.082], [0.986, 9.549, 5.668], [9.112, 4.639, 6.537], [3.96, 2.84, 1.762], [1.323, 4.089, 7.044]], "O": [[0.379, 10.715, 10.397], [4.061, 0.306, 5.946], [7.603, 0.638, 1.813], [2.792, 2.295, 7.027], [8.015, 0.13, 8.248], [5.122, 10.595, 3.685], [8.626, 6.307, 7.894], [2.578, 9.396, 4.231], [5.222, 6.181, 10.759], [2.636, 4.304, 2.462], [9.05, 9.611, 3.239], [6.956, 6.628, 5.957], [10.122, 0.316, 6.812], [3.651, 7.402, 8.826], [9.277, 8.878, 8.448], [10.308, 0.817, 1.919], [1.844, 10.218, 1.609], [5.58, 1.942, 2.762], [0.609, 7.744, 8.857], [8.077, 3.268, 2.05], [7.775, 6.125, 1.388], [1.699, 4.837, 5.0], [10.546, 2.903, 6.568], [2.118, 10.233, 7.426], [0.374, 0.141, 4.521], [4.692, 8.158, 5.77], [6.043, 1.594, 0.044], [8.759, 1.332, 4.32], [0.365, 2.656, 3.813], [4.555, 6.134, 4.165], [6.416, 8.105, 8.725], [3.32, 5.121, 7.09], [1.75, 4.304, 9.105], [8.771, 1.622, 10.582], [9.33, 7.052, 3.597], [3.668, 3.142, 10.694], [2.463, 6.095, 0.371], [8.334, 4.302, 4.643], [10.869, 5.655, 6.876], [4.681, 0.37, 8.632], [4.15, 8.224, 1.679], [7.724, 9.494, 5.926], [7.173, 3.976, 10.704], [1.826, 7.836, 6.548], [6.852, 8.047, 3.636], [8.772, 9.294, 0.194], [10.601, 7.405, 0.837], [5.345, 4.623, 1.913], [10.941, 2.375, 9.613], [1.917, 7.101, 2.848], [5.531, 2.656, 5.29], [3.856, 0.601, 0.468], [5.268, 2.863, 8.704], [2.69, 9.408, 10.099], [0.07, 4.959, 2.366], [6.003, 5.304, 8.11], [8.137, 3.296, 7.828], [10.108, 8.57, 6.047], [1.421, 1.731, 0.696], [5.975, 9.613, 0.091], [2.515, 1.159, 9.393], [3.052, 1.767, 3.375]]}}, "structure_relaxed_by_dft": {"cubic_cell_side_angstrom": 10.956, "positions_angstrom": {"Ga": [[1.746, 2.793, 10.03], [10.53, 1.299, 0.103], [4.219, 9.657, 5.03], [10.245, 7.297, 7.546], [10.402, 1.575, 5.249], [0.999, 6.338, 1.38], [2.59, 8.767, 2.481], [6.731, 3.821, 8.85], [2.241, 8.452, 8.315], [4.535, 1.289, 4.344], [8.53, 8.349, 4.657]], "Ge": [[5.811, 7.152, 4.766], [3.198, 0.622, 7.571], [6.853, 6.787, 7.802], [4.529, 1.61, 9.899], [7.546, 2.192, 0.67], [2.171, 10.898, 10.849], [8.858, 9.986, 7.044], [1.232, 4.1, 3.451], [6.444, 5.239, 0.697], [8.922, 0.294, 2.869]], "In": [[8.757, 7.986, 1.78], [1.271, 0.878, 2.804], [4.473, 3.491, 6.763], [2.875, 6.5, 5.413], [10.564, 8.823, 10.249], [7.104, 2.759, 3.892], [4.535, 8.287, 10.441], [5.535, 10.808, 1.684], [9.423, 1.779, 8.281], [3.484, 5.434, 9.461], [7.423, 9.772, 9.642], [9.029, 5.081, 2.845], [3.862, 6.108, 2.041], [0.966, 9.526, 5.665], [9.028, 4.663, 6.508], [3.938, 2.811, 1.755], [1.291, 4.101, 7.024]], "O": [[0.39, 10.724, 10.319], [4.047, 0.285, 5.945], [7.569, 0.623, 1.793], [2.728, 2.275, 6.966], [7.952, 0.18, 8.182], [5.152, 10.523, 3.705], [8.557, 6.289, 7.953], [2.569, 9.383, 4.226], [5.231, 6.185, 10.8], [2.67, 4.289, 2.474], [9.013, 9.565, 3.23], [6.905, 6.53, 6.01], [10.091, 0.317, 6.786], [3.666, 7.366, 8.78], [9.228, 8.886, 8.434], [10.271, 0.815, 1.904], [1.807, 10.17, 1.59], [5.553, 1.902, 2.726], [0.595, 7.714, 8.84], [8.073, 3.244, 2.025], [7.834, 6.089, 1.342], [1.623, 4.829, 4.976], [10.482, 2.915, 6.548], [2.07, 10.202, 7.422], [0.338, 0.125, 4.493], [4.667, 8.077, 5.774], [6.042, 1.544, 10.936], [8.703, 1.329, 4.308], [0.338, 2.642, 3.784], [4.545, 6.064, 4.14], [6.372, 8.156, 8.733], [3.304, 5.127, 7.01], [1.787, 4.329, 9.058], [8.742, 1.576, 10.511], [9.35, 7.004, 3.592], [3.692, 3.167, 10.655], [2.508, 6.063, 0.354], [8.288, 4.294, 4.612], [10.791, 5.653, 6.858], [4.662, 0.319, 8.612], [4.163, 8.228, 1.674], [7.657, 9.45, 5.893], [7.152, 3.926, 10.651], [1.809, 7.808, 6.513], [6.85, 7.934, 3.642], [8.758, 9.295, 0.211], [10.621, 7.429, 0.853], [5.394, 4.571, 1.936], [10.901, 2.439, 9.577], [1.96, 7.049, 2.868], [5.513, 2.642, 5.254], [3.839, 0.61, 0.486], [5.194, 2.841, 8.619], [2.686, 9.37, 10.061], [0.094, 4.917, 2.295], [5.894, 5.34, 8.222], [8.069, 3.293, 7.77], [10.045, 8.535, 6.031], [1.426, 1.768, 0.708], [5.975, 9.583, 0.115], [2.528, 1.188, 9.361], [3.03, 1.745, 3.386]]}}, "run_times": ["melt and quench on the learned potential PET-MAD-S 1.6 (with VASP's single points, to correct its pressure), 6 runs (100 to 103 atoms): 2,667 to 5,198 s each on 16 vCPUs (AMD EPYC, Intel Xeon).", "r²SCAN+rVV10 relaxation in VASP, 6 runs (100 to 103 atoms): 928 to 9,977 s each on 16 vCPUs (AMD EPYC).", "r²SCAN response to a field in VASP, 4 runs (100 to 103 atoms): 2,188 to 3,995 s each on 16 vCPUs (AMD EPYC, Intel Xeon).", "r²SCAN+rVV10 force constants in VASP, 4 runs (100 to 103 atoms): 1,506 to 2,452 s each on 16 vCPUs (AMD EPYC, Intel Xeon).", "r²SCAN+rVV10 elastic constants in VASP, 6 runs (100 to 103 atoms): 2,575 to 3,350 s each on 16 vCPUs (AMD EPYC, Intel Xeon).", "HSE06 levels in VASP, 4 runs (100 to 103 atoms): 268 to 389 s each on 16 vCPUs (AMD EPYC, Intel Xeon).", "r²SCAN optical spectrum in VASP, 4 runs (100 to 103 atoms): 1,466 to 2,544 s each on 16 vCPUs (AMD EPYC, Intel Xeon)."]}